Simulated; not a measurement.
{"formula": "Cu2BeGeTe4", "space_group": "I-4", "property": "piezoelectric response", "method": {"name": "r²SCAN+rVV10, from the Berry phases and stresses of strained cells, the Born charges and the vibrations at Γ, at 0 K, with the response to a field in r²SCAN", "program": "dft", "known_error": "In our tests of r²SCAN on three crystals like wurtzite, d₃₃ was 2 to 20% from the measured one, and a soft crystal's coefficients, or those whose electrons' and atoms' parts largely cancel, can be much further off."}, "notes": ["The coefficients are the independent ones of one domain, in Voigt's notation, with x along a and y in the plane of a and b. e is for a held strain, and d for a free crystal.", "The remaining notes are on the crystal's structure and ground state.", "r²SCAN+rVV10 puts Cu's and Ag's filled d levels too high, so such a compound's gap is typically 0.6 to 1.1 eV too narrow, and can close.", "With spin–orbit coupling a gap in r²SCAN+rVV10 is usually too narrow, so it needn't be nearer the real one than the gap without."], "caution": "Some of these results are doubtful; see the notes after them.", "values": {"largest_longitudinal_e_C_per_m2": 0.11, "largest_longitudinal_d_pC_per_N": 1.4, "largest_shear_d_pC_per_N": 2.8, "size_of_hydrostatic_d_pC_per_N": 0.0, "largest_longitudinal_g_mV_m_per_N": 10.0, "largest_thickness_coupling_k2_percent": 0.1, "largest_shear_thickness_coupling_k2_percent": 0.2, "largest_clamped_film_e31f_C_per_m2": 0.12, "largest_harvesting_figure_GPa": 0.1, "e_C_per_m2": {"e14": 0.09, "e15": -0.07, "e31": -0.02, "e36": 0.05}, "d_pC_per_N": {"d14": 2.3, "d15": -1.6, "d31": -0.4, "d36": 1.2}, "elastic_constants_GPa": {"C11": 87.9, "C12": 46.1, "C13": 46.1, "C33": 85.9, "C44": 41.1, "C66": 41.7, "C16": 0.1}}, "structure": {"cell": {"a": 5.9, "c": 11.6}, "sites": [["Cu", "2a", 0, 0, 0], ["Cu", "2c", 0, 0.5, 0.25], ["Be", "2b", 0, 0, 0.5], ["Ge", "2d", 0, 0.5, 0.75], ["Te", "8g", 0.237, 0.2483, 0.3821]], "relaxed_in": "r²SCAN+rVV10", "starting_structure": "a calculated one, made by putting other elements into a structure from the Materials Project or the Crystallography Open Database and relaxing it with the learned potential PET-OMat"}, "ground_state": {"method": "r²SCAN+rVV10", "program": "dft", "energy_above_hull_meV_per_atom": 10, "magnetic_order": "none"}, "notes_on_the_results": {"notes": ["The longitudinal e is largest in size along (x, y, z) = (0.39, 0.72, 0.58), at +0.11 C/m². Of that, +0.46 comes from the electrons with the atoms held, and −0.35 from the atoms' shifts.", "A plate's most nearly longitudinal thickness vibration has a coupling k² of up to 0.1%, with the plate's normal along (x, y, z) = (0.36, 0.75, 0.55). Along it, the static permittivity with the cell held is 15.2, and the stiffness against stretching is 111 GPa. A shear thickness vibration's k² is up to 0.2%, with the normal along (x, y, z) = (0.46, 0.89, 0.00). Its motion is along (x, y, z) = (0.00, 0.00, 1.00), with an e of 0.12 C/m² in size and a stiffness at zero field of 41.1 GPa. The static permittivity along that normal is 15.0.", "In a film that its substrate holds in the plane, the transverse coefficient e₃₁,f, which is the charge on its faces for a stretch in the plane, is up to 0.12 C/m² in size, with the film's normal along (x, y, z) = (−0.25, 0.96, 0.12). With that normal, e₃₁,f is −0.12 C/m² for a stretch along (x, y, z) = (−0.67, −0.25, 0.70), against +0.11 for one across that. Of the −0.12, −0.36 comes from the electrons with the atoms held, and +0.24 from the atoms' shifts, to which the vibration at 216 cm⁻¹ (70% Ge and 29% Te, by kinetic energy) gives +0.13. The harvesting figure e₃₁,f²/ε is up to 0.1 GPa, with the normal along (x, y, z) = (−0.25, 0.96, 0.11), where the film's relative permittivity is 15.0.", "In size, the largest longitudinal d is 1.4 pC/N, along (x, y, z) = (0.38, 0.73, 0.58). The largest voltage coefficient g of a plate with electrodes on its faces, which is d over the free crystal's permittivity, both along its normal, is 10.0 mV m/N, along (x, y, z) = (0.38, 0.73, 0.57). The largest shear coefficient of any cut is 2.8 pC/N in size, with the field along (x, y, z) = (0.46, 0.89, 0.00), and the shear in a plane that contains the field. The crystal isn't polar, so an equal pressure on all sides gives no polarisation.", "The electrons' and the atoms' parts largely cancel, so e and the figures that follow from it are rough.", "Spin–orbit coupling closes the gap in r²SCAN+rVV10, so these values, which leave it out, may be far off."]}, "run_times": {"this_property": ["r²SCAN+rVV10 finite-difference Γ-point phonons with their ground state (8 atoms, 200 k-points): 6.3 min on 16 vCPUs (AMD EPYC).", "r²SCAN DFPT permittivity and Born charges with their ground state (8 atoms, 200 k-points, 2,880-point non-uniform k-mesh for the field's response in a reduced basis): 19 min on 16 vCPUs (AMD EPYC).", "r²SCAN+rVV10 single point with Berry-phase polarisation, 5 runs (8 atoms, 8×8×8 k-mesh): 41 to 96 s each on 16 vCPUs (AMD EPYC), summing to 6.1 min.", "Together these used 8.3 vCPU-hours."]}}